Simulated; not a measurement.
{"formula": "SrMg2Sb2", "space_group": "P-3m1", "property": "point defect", "of": {"defect": "Sr vacancy"}, "method": {"name": "HSE06 supercell at one k-point, with the atoms held where r²SCAN+rVV10 left them after a search in PBEsol, and corrected for its size", "program": "VASP 6.6.1, with our DFT code for the band gap and the permittivities, and pydefect 0.10.1 for the correction"}, "notes": ["Charges from +2 to −2 were calculated, in a supercell of 50 atoms whose images lie 11.3 Å apart. There, at one mean-value k-point, away from Γ, VASP relaxed eleven defect structures with PBEsol, and then, with r²SCAN+rVV10, the best at each charge that the defect held. A relaxation stops, often at its first step in the second functional, once it is predicted to gain under 4 meV more in the first or 8 meV in the second, and that gain is counted. One that runs out of steps may have up to 50 meV left. The size correction (after Kumagai and Oba) uses a static permittivity of 13.2 to 14.6 by axis.", "At a charge of 0 or above, the vacancy's holes can bond the anions around it in many ways. So further starting structures brought those anions together, or moved one towards the empty site. The most promising new structures, if any, were also relaxed in r²SCAN+rVV10, and count where it finds them clearly lower. A still lower one isn't ruled out.", "A shallow level's depth isn't the hybrid's own, since the model takes its mass and permittivity from the study in r²SCAN.", "The remaining notes are on the crystal's structure and ground state.", "The gap in r²SCAN+rVV10 is typically 20 to 30% too narrow, by our tests.", "With spin–orbit coupling a gap in r²SCAN+rVV10 is usually too narrow, so it needn't be nearer the real one than the gap without."], "caution": "Some of these results are doubtful; see the notes after them.", "structure": {"cell": {"a": 4.708, "c": 7.821}, "sites": [["Sr", "1a", 0, 0, 0], ["Mg", "2d", "1/3", "2/3", 0.3723], ["Sb", "2d", "1/3", "2/3", 0.7429]], "relaxed_in": "r²SCAN+rVV10", "starting_structure": "a measured one from the Crystallography Open Database"}, "values": {"host_band_gap_eV": 1.5, "stable_charges": [0, -1, -2], "transition_levels": [{"charges": "0/-1", "above_valence_band_eV": 0.04, "below_conduction_band_eV": 1.47, "kind": "shallow acceptor"}, {"charges": "-1/-2", "above_valence_band_eV": 0.14, "below_conduction_band_eV": 1.36, "kind": "shallow acceptor"}]}, "ground_state": {"method": "r²SCAN+rVV10", "program": "our DFT code", "energy_above_hull_meV_per_atom": 0, "magnetic_order": "none"}, "notes_on_the_results": {"notes": ["VASP then ran HSE06 on two of the defect's structures and on the perfect cell, with the atoms held. Those are the states that were stable in r²SCAN or might become so, and the hybrid hasn't tested any other charge. The valence-band top is the perfect cell's highest level, moved by r²SCAN's step from its k-point to the true top, and the gap of 1.5 eV is HSE06's by our DFT code. These values leave out spin–orbit coupling, which narrows the ground state's gap by 0.21 eV.", "As the Fermi level rises through the gap, the defect's charge goes from 0 to −1, then −2. (0/−1) is shallow: no deeper state of its hole was found, and a hydrogen-like model with a calculated band mass of 0.47 free-electron masses binds it by roughly 0.035 eV. (−1/−2) is shallow: no deeper state of its hole was found, and a hydrogen-like model with a calculated band mass of 0.47 free-electron masses binds it by roughly 0.14 eV. No positive state was found to be stable in the gap.", "Counting from the valence-band top, the study from r²SCAN+rVV10's energies, in the same gap, has (0/−1) shallow, about 0.035 eV from the valence-band top by a hydrogen-like model; (−1/−2) shallow, about 0.14 eV from the valence-band top by a hydrogen-like model.", "At a charge of −2, its 6 nearest Sb (at first 3.38 Å away) move about 0.05 Å outwards, and its 6 nearest Mg (at first 3.98 Å away) move about 0.1 Å inwards.", "In HSE06 some of the charge is in a band at a charge of −1, so that state is left out.", "These further numbers aren't settled. A state at a charge of −1 isn't counted, since some of the charge is in a band. If it is counted, then by HSE06's own states, at −1 and −2, (−1/−2) lies 0.28 eV above the valence-band top. The energy of so spread a hole depends on the cell. At its one k-point, the perfect crystal's highest filled level lies 0.16 eV below the valence-band top, and the hole gains up to 0.09 eV by exchange with itself."], "on_the_method": {"known_error": "This sort of defect wasn't checked systematically, but donors' levels deeper than 0.1 eV were 0.3 eV from measured ones on average, and anion vacancies' 0.5 eV."}}, "run_times": {"this_property": ["Our DFT code, r²SCAN single point, 2 runs (5 atoms): 5 s (75 k-points) and 7 s (288 k-points) on 4 vCPUs (AMD EPYC).", "Our DFT code, r²SCAN single point with band energies, 2 runs (5 atoms, 75 k-points): 6 s (bands at 22 k-points) and 9 s (bands at 68 k-points) on 4 vCPUs (AMD EPYC).", "Our DFT code, HSE06 single point with band energies (5 atoms, 144 k-points, bands at 1 k-point): 16 s on 16 vCPUs (AMD EPYC).", "Our DFT code, r²SCAN single point with band energies (5 atoms, 144 k-points, bands at 4 k-points): 3 s on 4 vCPUs (AMD EPYC).", "Our DFT code, r²SCAN DFPT Γ-point phonons, permittivity and Born charges with their ground state (5 atoms, 144 k-points, 405-point k-mesh for the density and further k-points of its own for the field's response): 48 s on 16 vCPUs (Intel Xeon).", "pydefect, finite-size charge corrections, 10 runs: 2 to 4 s each on 4 vCPUs (AMD EPYC), summing to 28 s.", "Its runs, timed or not, include those on the perfect crystal, and the semilocal search for the defect's structures."]}}